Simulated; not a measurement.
{"formula": "Sr3SnO", "space_group": "Pm-3m", "property": "barrier to an atom's migration", "of": {"atom": "O", "mechanism": "interstitial", "path": "the easiest"}, "method": {"name": "r²SCAN+rVV10 in a supercell, on paths from nudged elastic bands in the learned potential PET-MAD", "program": "The DFT code, with UPET 0.3.1 and ASE 3.30 for the paths"}, "notes": ["The barrier is the least energy, above the lowest form of one isolated interstitial, at which the hops that were found join into an endless path. The energy to make the interstitial, its binding to other defects, and zero-point motion are left out.", "The limiting hop is that of DFT's path, and needn't be the one that sets the potential's own barrier.", "Fixed settings of the search for hops, unless a run says otherwise: BFGS relaxes the defect's forms to 0.015 eV/Å or for 150 steps, whichever comes first. A band starts with 5 to 9 images between its ends, and has springs of 1 eV/Å² and the improved tangent. FIRE moves it to 0.3 eV/Å or for 25 steps, and then, with its top image climbing and looser limits for the others, to 0.04 eV/Å or for 80 steps. A band that passes a resting place is split there. A top image that hasn't settled is then moved on its own, by BFGS. A hop is given up if its ends relax to other places, if over 0.12 eV/Å is left on its top image, or if an atom jumps over 2.2 Å between images. In a larger cell BFGS relaxes each form and saddle to 0.01 eV/Å or for 110 steps, with a saddle kept from moving along its band. Any band still running 120 minutes into the search is stopped, and so is any relaxation at 180 minutes.", "Fixed settings of DFT's correction of a hop: it takes up to 10 quasi-Newton steps, which start from the potential's force constants and move no atom over 0.2 Å. They end once the next is predicted to change the energy by under 0.02 eV, or 0.06 after the last that is allowed, and that change is added. A saddle whose first forces reach 0.15 eV/Å (rms) is also tested by a step off it, if any step is left.", "The values leave out spin–orbit coupling."], "caution": "Some of these results are doubtful; see the notes after them.", "values": {"barrier_eV": 0.32, "path_crosses_the_crystal": "in all three directions", "hops_calculated_in_DFT": [{"between": "form A and form A", "length_Å": 1.3, "direction": "along ⟨100⟩", "saddle_above_the_lowest_form_eV": 0.31}, {"between": "form A and form B", "length_Å": 1.45, "saddle_above_the_lowest_form_eV": 0.32}], "energy_above_the_lowest_form_eV": {"form A": 0.0, "form B": 0.28}, "neighbours_of_the_moving_atom": {"at_the_limiting_saddle": "1 Sn at 2.10 Å and 3 Sr at 2.36 to 2.50 Å", "nearest_other_atom_there": "Sr at 3.25 Å", "nearest_Sn_there_had_they_not_moved": "1.74 Å"}, "by_the_learned_potential_alone": {"barrier_without_size_correction_eV": 0.36, "energies_along_the_limiting_hop_without_size_correction_eV": [0.0, 0.07, 0.21, 0.3, 0.34, 0.33, 0.32], "limiting_hop_bows_by_Å": 0.0}}, "structure": {"cell": {"a": 5.121}, "sites": [["Sr", "3c", 0, 0.5, 0.5], ["Sn", "1a", 0, 0, 0], ["O", "1b", 0.5, 0.5, 0.5]], "relaxed_in": "r²SCAN+rVV10", "starting_structure": "a calculated one from the Materials Project"}, "ground_state": {"method": "r²SCAN+rVV10", "program": "dft", "energy_above_hull_meV_per_atom": 0, "magnetic_order": "none"}, "notes_on_the_results": {"notes": ["The supercell has 80 atoms and repeats every 14.5 Å, with the crystal's lattice held. The interstitial is neutral, since the crystal comes out as a metal. If the real one has a gap, its interstitial may be charged, and have another barrier.", "The potential's own values, the hops' lengths and the neighbours at the saddle come from structures that the learned potential PET-MAD relaxed and DFT didn't. The potential was trained on r²SCAN.", "As the potential relaxes it in this supercell, without DFT, the interstitial can rest in several forms. Form A is at (0.00, 0.00, 0.37), with 1 Sn at 2.14 Å and 4 Sr at 2.50 Å. Form B, which is 0.33 eV higher, is at (0.00, 0.24, 0.24), with 1 Sn at 2.10 Å and 3 Sr at 2.33 to 2.72 Å. Form C, which is 0.44 eV higher, is at (0.20, 0.20, 0.20), with 1 Sn at 2.07 Å and 3 Sr at 2.37 Å.", "For the limiting saddle, the other form and the other saddle, DFT's energy is that of a structure which the potential relaxed and DFT didn't, since DFT's forces on it were already small.", "The barrier isn't corrected for the strain between the defect and its periodic copies, which is often worth 0.1 eV. The potential's correction, from a cell of 320 atoms (20.5 Å), wasn't applied, since not every form and saddle could be followed into that cell.", "On the potential's interstitial and saddle, r²SCAN+rVV10 found forces of 0.06 eV/Å (rms). Relaxing the interstitial in r²SCAN+rVV10 moved atoms by up to 0.05 Å. That took 1 step for the interstitial.", "To the potential this lattice is squeezed, with a mean pressure of 1.0 GPa, which can shift its own values.", "In the supercell the potential has 0.34 eV for the saddle that limits its own easiest path, and on the same structures, with no atom moved, a second potential, PET-OMat, has 0.25 eV.", "The search follows a limited number of forms and hops, and can miss a lower path. Of 5 candidate hops, 4 were followed to a saddle.", "The remaining notes are on the crystal's structure and ground state.", "The ground state's bands, in r²SCAN+rVV10, touch or overlap only slightly, and that functional can close a real gap."]}, "run_times": {"this_property": ["The learned potential PET-MAD, relaxations and nudged elastic bands for an interstitial's hops (81 atoms, at least 4 paths, minima and saddles relaxed again with 321 atoms): 11 min on 16 vCPUs (AMD EPYC).", "The learned potential PET-MAD, finite-difference Hessian to precondition DFT's steps, 4 runs (81 atoms): 51 to 59 s each on 4 vCPUs (Intel Xeon), summing to 3.7 min.", "r²SCAN+rVV10 single point, 5 runs (81 atoms, 3×3×3 k-mesh): 48 s to 2.1 min each on 16 vCPUs (AMD EPYC), summing to 6.6 min.", "Together these used 5.0 vCPU-hours."]}}